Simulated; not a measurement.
{"formula": "MgZnO2", "space_group": "Pmc2_1", "property": "doping limits", "method": {"name": "r²SCAN supercells of the charged native defects, at one k-point, corrected for their size, and set against HSE06's band edges, with the energies of some that come near setting a limit from a larger supercell of 160 atoms", "program": "VASP 6.6.1, with our DFT code for the band edges and the permittivity, and pydefect 0.10.1 for the correction", "known_error": "Where two crystals' limits differed by 0.75 eV or more, the one with the lower value had reached the higher measured carrier density in 26 of 26 p-type pairs, mostly against three oxides, and 36 of 47 n-type ones, and in wide gaps the limits can be too hopeful by 0.7 eV or more."}, "notes": ["The limits are from vacancies of Mg, Zn and O; interstitial Mg, Zn and O; the antisites O on Mg, O on Zn, Mg on O and Zn on O. Net charges are in brackets, with any spin. With its electrons paired, each is taken at its usual charges, or, if it has none, at growing charges of both signs, up to one that is too great for it, and beyond 4 only as far as its ions' full charges lead. Unpaired electrons are tried where one of those states has a level for them. A listed state needn't be the defect's stable one anywhere in the gap, and at a high charge may include carriers that the host traps beside it. The supercell has 64 atoms, and its images lie 10.0 Å apart. There, at one mean-value k-point, away from Γ, VASP relaxed 88 defect structures with PBEsol, and then, with r²SCAN, each defect's best at each charge that it held. A relaxation stops, often at its first step in the second functional, once it is predicted to gain under 4 meV more in the first or 8 meV in the second, and that gain is counted. One that runs out of steps may have up to 50 meV left. The size correction (after Kumagai and Oba) uses a static permittivity of 6.5 to 7.7 by axis.", "A limit is the Fermi level at which the first of these native defects costs nothing, and says nothing of whether a dopant dissolves or is shallow.", "The remaining notes are on the crystal's structure and ground state.", "The gap in r²SCAN is typically 20 to 30% too narrow, by our tests."], "caution": "Some of these results are doubtful; see the notes after them.", "values": {"host_band_gap_eV": 3.86, "p_type_limit_above_valence_band_eV": 0.26, "n_type_limit_below_conduction_band_eV": -1.14, "growth_for_these_limits": "the best for each doping"}, "structure": {"cell": {"a": 3.265, "b": 5.614, "c": 5.153}, "sites": [["Mg", "2a", 0, 0.1706, 0], ["Zn", "2b", 0.5, 0.3329, 0.5002], ["O", "2a", 0, 0.1638, 0.6163], ["O", "2b", 0.5, 0.3324, 0.1146]], "relaxed_in": "r²SCAN", "starting_structure": "an ordered model of a disordered alloy, made by putting other elements into a structure from the Materials Project or the Crystallography Open Database and relaxing it with the learned potential PET-OMat"}, "ground_state": {"method": "r²SCAN", "program": "our DFT code", "energy_above_hull_meV_per_atom": 51, "magnetic_order": "none"}, "notes_on_the_results": {"notes": ["Aligned by the mean electrostatic potential, HSE06's valence-band top lies 0.91 eV below r²SCAN's, and its conduction-band bottom 0.29 eV above r²SCAN's, whose gap is 2.66 eV with the supercell's settings. The chemical potentials are bounded by the crystal's competing phases, calculated in our DFT code with r²SCAN at 0 K, and by O₂ at 1000 K and 1 bar, with free energies from CODATA and the NIST-JANAF tables. Any lower form of its own formula is ignored. These energies put the crystal 51 meV per atom above its competing phases of other formulas, so it is taken as level with them, which narrows the chemical potentials' range or fixes them. No growth is in equilibrium with so unstable a crystal. Its own atoms' chemical potentials are on average 0.05 eV higher than those that are used, and one element's may be many times that, which could shift a limit either way.", "With r²SCAN, VASP also relaxed the defects that come within 0.2 eV of setting a limit in a larger supercell, of 160 atoms whose images lie 13.1 Å apart, and corrected them likewise. That changed their energies by −0.04 eV for the O vacancy (2+), −0.05 eV for interstitial Zn (2+), −0.05 eV for interstitial Mg (2+), +0.01 eV for the Mg vacancy (2−) and −0.01 eV for the Zn vacancy (2−). The results include those changes, while the structures and the other defects' energies are the first cell's. The first cell alone gave a p-type limit of 0.24 eV and an n-type limit of −1.13 eV. In our tests, doubling the cell once more moved such defects' pinning levels by 0.03 eV on average, either way, and by 0.16 at most.", "p-type limit: 0.26 eV, counted from the valence-band top into the gap. With the Fermi level there, the O vacancy (2+) costs nothing. This is with chemical potentials, counted from the elements at 0 K, of −4.85 eV for Mg, −2.17 eV for Zn and −1.10 eV for O, in equilibrium with O₂ gas at 1000 K and 1 bar, solid MgO from the Materials Project and solid ZnO from the Materials Project.", "In that growth, with the Fermi level at the valence-band top, the formation energies, in the order in which the donors would pin it, are −0.52 eV for the O vacancy (2+), −0.30 eV for interstitial Zn (2+), −0.26 eV for interstitial Mg (2+), 0.51 eV for Mg on O (4+), 1.03 eV for Zn on O (4+), 1.47 eV for Mg on O (3+, spin 1/2), 1.76 eV for Zn on O (3+, spin 1/2), 2.60 eV for Zn on O (2+), 2.99 eV for Mg on O (2+), 1.82 eV for the O vacancy (+, spin 1/2), 4.39 eV for O on Mg (2+), 4.86 eV for O on Zn (2+), 4.56 eV for O on Mg (+, spin 1/2) and 4.97 eV for O on Zn (+, spin 1/2). Around the O vacancy (2+), its 2 nearest Mg (at first 1.97 Å away) move by 0.4 to 0.7 Å outwards, and its 2 nearest Zn (at first 1.98 Å away) move about 0.45 Å outwards.", "n-type limit: −1.14 eV, counted from the conduction-band bottom into the gap, and so inside the band. Only with the Fermi level there would the Mg vacancy (2−) cost nothing. This is with chemical potentials, counted from the elements at 0 K, of −2.67 eV for Mg, 0.00 eV for Zn and −3.27 eV for O, in equilibrium with elemental Zn, solid MgO from the Materials Project and solid ZnO from the Materials Project.", "In that growth, with the Fermi level at the conduction-band bottom, the formation energies, in the order in which the acceptors would pin it, are 2.28 eV for the Mg vacancy (2−), 2.59 eV for the Zn vacancy (2−), 2.99 eV for interstitial O (2−), 6.95 eV for O on Mg (4−), 7.61 eV for O on Zn (4−), 6.83 eV for O on Mg (3−, spin 1/2), 7.02 eV for O on Zn (3−, spin 1/2), 11.49 eV for Zn on O (4−), 9.43 eV for Zn on O (3−, spin 1/2), 6.72 eV for O on Zn (2−), 6.82 eV for O on Mg (2−), 7.38 eV for Zn on O (2−), 3.89 eV for interstitial O (−, spin 1/2), 4.01 eV for the Mg vacancy (−, spin 1/2), 4.33 eV for the Zn vacancy (−, spin 1/2), 6.25 eV for Zn on O (−, spin 1/2), 7.92 eV for O on Mg (−, spin 1/2) and 8.14 eV for O on Zn (−, spin 1/2). Where a defect costs more at a greater charge, by these energies it never takes that charge with the Fermi level in the gap. Around the Mg vacancy (2−), its 4 nearest O (at first 1.97 Å away) move by 0.2 to 0.6 Å outwards.", "HSE06 often falls short in a gap this wide. DD-RSH-CAM, a hybrid whose exact exchange follows the crystal's screening in r²SCAN, puts the band edges 5.7 eV apart, by our DFT code and without spin–orbit coupling. In oxides that is often 0.5 eV or more too wide. With its edges in place of HSE06's, the same defects would give a p-type limit of 1.74 eV and an n-type limit of −0.75 eV. In our tests on four oxides and nitrides, published n-type limits lay within about 0.2 eV of DD-RSH-CAM's, and three p-type ones between the two hybrids'.", "O on Mg (4+), O on Mg (3+), O on Zn (4+) and O on Zn (3+) are left out, since each doesn't hold that charge here, and takes electrons from the valence band or from distant atoms. Mg on O (2−) and Mg on O (−) are left out, since each doesn't hold that charge here, and gives electrons to the conduction band or to distant atoms. Whether a defect holds a charge was tested only in PBEsol or r²SCAN, so a state that is left out might be held with the Fermi level between r²SCAN's band edge and HSE06's. Both limits lie beyond r²SCAN's own band edges, so such a state could pin the Fermi level sooner. A hole or an electron in a wide orbital that is made of a band's own states is taken to move with that band's edge from r²SCAN to HSE06. The formation energies above include that change, which is 0.29 eV for Zn on O (3−, spin 1/2). Far inside a band, a charge state that wasn't calculated can form first. So may one that the defect doesn't hold at the band's edge. Such a limit can therefore be too hopeful, by up to about 1 eV.", "Another form of this crystal is 1 meV per atom lower, so this one may be unstable to a distortion that this supercell can't hold."]}, "run_times": {"this_property": ["Our DFT code, r²SCAN single point (8 atoms, 90 k-points): 12 s on 4 vCPUs (Intel Xeon).", "Our DFT code, HSE06 single point with band energies (8 atoms, 108 k-points, bands at 4 k-points): 38 s on 16 vCPUs (AMD EPYC).", "Our DFT code, r²SCAN single point with band energies (8 atoms, 250 k-points, bands at 4 k-points): 14 s on 4 vCPUs (Intel Xeon).", "Our DFT code, r²SCAN DFPT Γ-point phonons, permittivity and Born charges with their ground state (8 atoms, 160 k-points, further k-points of its own for the field's response): 16 s on 16 vCPUs (AMD EPYC).", "pydefect, finite-size charge corrections, 125 runs: 2 to 3 s each on 4 vCPUs, summing to 4.8 min.", "Our DFT code, r²SCAN DFPT permittivity and Born charges with their ground state (8 atoms, 160 k-points, further k-points of its own for the field's response): 12 s on 16 vCPUs (AMD EPYC).", "Our DFT code, RPA@r²SCAN dielectric matrix at one q-point with its ground state (8 atoms, 4 k-points, 848 empty bands, 150 eV screening cutoff): 17 s on 4 vCPUs (AMD EPYC).", "Our DFT code, DD-RSH-CAM single point (8 atoms, 108 k-points): 22 s on 16 vCPUs (AMD EPYC).", "Our DFT code, DD-RSH-CAM's screened stand-in single point with band energies (8 atoms, 108 k-points, bands at 4 k-points): 39 s on 16 vCPUs (AMD EPYC).", "Its runs, timed or not, include those on the perfect crystal, and any on an element, but not those behind its hull of competing phases."]}}